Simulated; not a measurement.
{"formula": "NaAsF6", "space_group": "Fm-3m", "property": "phonon spectrum", "method": {"name": "harmonic phonons by finite displacements in r²SCAN", "program": "Our DFT code for the forces and phonopy 4.13 for the interpolation, with our own scripts for the force constants and sums", "known_error": "In our tests of r²SCAN, 11 of 136 crystals with a measured structure had an imaginary mode, and in 7 crystals whose lowest mode was at 20i to 73i cm⁻¹, VASP's lay within 9 cm⁻¹ of it."}, "notes": ["The force constants are from frozen waves at 8 distinct wavevectors, on a superlattice that is at least 22 Å across.", "The LO–TO splitting is from Born charges and ε∞ found by perturbation theory in our DFT code with r²SCAN.", "The optical frequencies at Γ are without the shift of the longitudinal modes.", "The zone's boundary is listed only where a wave doubles the cell.", "The dispersion's lines are in the reciprocal axes of the conventional cell, and run from Γ up to the wave that doubles the primitive cell. A point with * is interpolated, which is least sure for the lowest branches, and can make a real mode imaginary. At ζ = 0 the longitudinal modes have their shift for that direction.", "A negative frequency is an imaginary one.", "The remaining notes are on the crystal's structure and ground state.", "A real form can lie above another if it is made at high pressure or temperature. DFT can also misrank two forms, as r²SCAN puts rutile above anatase, and hcp Co above bcc.", "The gap of a halide in r²SCAN is typically 25 to 35% too narrow, by our tests."], "caution": "Some of these results are doubtful; see the notes after them.", "values": {"has_imaginary_modes": true, "most_imaginary_frequency_cm-1": -39, "most_imaginary_at": "Γ", "highest_frequency_cm-1": 748, "optical_frequencies_at_gamma_cm-1": [-39, -39, -39, 189, 189, 189, 226, 226, 226, 352, 352, 352, 381, 381, 381, 569, 569, 691, 691, 691, 694], "highest_longitudinal_frequency_at_gamma_cm-1": 748, "frequencies_at_zone_boundary_cm-1": {"X": [-39, 31, 31, 42, 42, 52, 190, 190, 192, 228, 228, 228, 347, 347, 354, 388, 388, 404, 568, 611, 693, 697, 697, 708], "L": [-12, 16, 16, 66, 66, 82, 187, 187, 214, 224, 230, 230, 349, 349, 353, 377, 377, 400, 579, 579, 686, 686, 695, 746]}, "dispersion_cm-1": {"(ζ, 0, 0)": {"ζ = 0": [-39, -39, -39, 0, 0, 0, 189, 189, 226, 226, 226, 228, 352, 352, 352, 381, 381, 400, 569, 569, 691, 691, 694, 748], "ζ = 1/4*": [-39, -33, -33, 11, 11, 49, 190, 190, 220, 226, 226, 226, 351, 351, 352, 382, 382, 399, 569, 574, 692, 692, 694, 743], "ζ = 1/2": [-39, 6, 6, 24, 24, 76, 190, 190, 203, 227, 227, 227, 349, 349, 353, 384, 384, 399, 569, 587, 694, 694, 694, 732], "ζ = 3/4*": [-39, 28, 28, 37, 37, 69, 190, 190, 193, 227, 228, 228, 348, 348, 353, 387, 387, 402, 569, 602, 693, 696, 696, 717], "ζ = 1": [-39, 31, 31, 42, 42, 52, 190, 190, 192, 228, 228, 228, 347, 347, 354, 388, 388, 404, 568, 611, 693, 697, 697, 708]}, "(ζ, ζ, 0)": {"ζ = 0": [-39, -39, -39, 0, 0, 0, 189, 189, 226, 226, 226, 228, 352, 352, 352, 381, 381, 400, 569, 569, 691, 691, 694, 748], "ζ = 1/4*": [-33, -32, -27, 16, 45, 53, 188, 190, 221, 226, 227, 228, 351, 351, 352, 378, 384, 399, 572, 574, 688, 693, 694, 745], "ζ = 1/2": [-6, 11, 16, 34, 66, 78, 187, 190, 205, 226, 228, 230, 349, 350, 350, 377, 390, 396, 579, 580, 686, 694, 698, 734], "ζ = 3/4*": [-27, 35, 37, 47, 52, 60, 189, 192, 195, 227, 228, 230, 348, 348, 352, 383, 391, 400, 573, 597, 692, 693, 705, 713], "ζ = 1": [-39, 31, 31, 42, 42, 52, 190, 190, 192, 228, 228, 228, 347, 347, 354, 388, 388, 404, 568, 611, 693, 697, 697, 708]}, "(ζ, ζ, ζ)": {"ζ = 0": [-39, -39, -39, 0, 0, 0, 189, 189, 226, 226, 226, 228, 352, 352, 352, 381, 381, 400, 569, 569, 691, 691, 694, 748], "ζ = 1/8*": [-36, -36, -36, 24, 24, 30, 189, 189, 226, 226, 227, 227, 352, 352, 352, 380, 380, 400, 571, 571, 691, 691, 694, 747], "ζ = 1/4": [-29, -25, -25, 46, 46, 56, 188, 188, 221, 225, 228, 228, 351, 351, 353, 379, 379, 400, 574, 574, 689, 689, 695, 747], "ζ = 3/8*": [-19, -1, -1, 60, 60, 75, 188, 188, 216, 224, 229, 229, 350, 350, 353, 378, 378, 400, 577, 577, 687, 687, 695, 746], "ζ = 1/2": [-12, 16, 16, 66, 66, 82, 187, 187, 214, 224, 230, 230, 349, 349, 353, 377, 377, 400, 579, 579, 686, 686, 695, 746]}}, "density_of_states": {"bin_width_cm-1": 40, "percent_of_modes": [9, 10, 0, 0, 10, 15, 0, 0, 12, 12, 1, 0, 0, 0, 8, 0, 0, 13, 3], "percent_imaginary": 5.5}, "mean_frequency_cm-1": null, "zero_point_energy_meV_per_atom": null, "vibrational_entropy_J_per_K_mol_atoms": null, "isochoric_heat_capacity_J_per_K_mol_atoms": null}, "structure": {"cell": {"a": 8.009}, "sites": [["Na", "4a", 0, 0, 0], ["As", "4b", 0.5, 0.5, 0.5], ["F", "24e", 0.2833, 0, 0]], "relaxed_in": "r²SCAN", "starting_structure": "a calculated one from the Materials Project"}, "ground_state": {"method": "r²SCAN", "program": "our DFT code", "energy_above_hull_meV_per_atom": 10, "magnetic_order": "none"}, "notes_on_the_results": {"notes": ["There are imaginary modes at 7 of the 8 wavevectors that were calculated. The lowest calculated mode is 39i cm⁻¹ at Γ. It has 100% of its kinetic energy on F. F moves furthest. So the crystal would distort at 0 K, unless zero-point motion prevents it. Heat can make such a structure stable, which harmonic phonons can't show.", "The sums over the modes don't count as values, since they need every mode to be real. With every imaginary mode, which is 5.5% of all, taken as a real one of the same size, the sums over the zone give a mean frequency of 320 cm⁻¹, a zero-point energy of 59.6 meV per atom, and at 298 K an entropy of 28.7 and a heat capacity of 19.6 J/(K·mol of atoms). The lowest gap in the spectrum runs from 82 to 187 cm⁻¹.", "The remaining notes are on the crystal's structure and ground state.", "The crystal lies 10 meV per atom above another structure of this formula, one from the Materials Project in space group R-3."]}, "run_times": {"this_property": ["Our DFT code, r²SCAN single point, 32 runs: from 5 s (8 atoms, 4×4×4 k-mesh) to 31 s (32 atoms, 16 k-points) on 4 vCPUs (AMD EPYC), summing to 11 min.", "Our DFT code, r²SCAN DFPT permittivity and Born charges with their ground state (8 atoms, 4×4×4 k-mesh, further k-points of its own for the field's response): 10 s on 4 vCPUs (AMD EPYC).", "phonopy, phonon spectrum and thermal properties from given force constants (8 atoms): 3 s on 4 vCPUs (AMD EPYC).", "phonopy, phonon density of states from given force constants (8 atoms): 4 s on 4 vCPUs (AMD EPYC).", "phonopy, phonon dispersion from given force constants (8 atoms): 2 s on 4 vCPUs (AMD EPYC).", "Together these used 46 vCPU-minutes."]}}